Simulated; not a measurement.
{"formula": "Li2Mn3F8", "space_group": "P-1", "property": "relaxed structure and formation energy", "method": {"name": "r²SCAN+U (U = 1.7 eV on Mn)", "program": "dft", "known_error": "On oxides and halides with a U in our tests, it missed measured formation enthalpies by 0.03 eV per atom and volumes by 1% on average. Its competing phases and elements may have used any of our builds. Put on one zero, their energies agreed within 0.13 meV per atom in nine of ten, but about one magnetic run in fifty ended in another state."}, "notes": ["The hull is built from a list of measured and predicted phases of these elements, in the same method. Most of those were relaxed by a learned potential and then loosely by DFT, which in a few left the potential's cell as it was.", "The energies of the metals with a U, and of O₂, F₂ and Cl₂, each have a shift that is fitted to measured formation enthalpies.", "In our tests on fluorides of Cr and Co, the method favoured the metal's higher valence by about 0.2 eV per metal atom, which bears on the energy above the hull.", "A label such as Mn1 counts that element's sites, in the structure's order.", "The formation energy is relative to bcc Li, Mn's fitted energy and F₂'s fitted energy.", "The relaxed crystal is itself among the listed phases, one from the Materials Project.", "In our tests on five chlorides and bromides, the gap in r²SCAN with a U was up to 1.5 eV too narrow. We have tested no fluoride, whose gap may be several eV too narrow.", "r²SCAN+U can choose the wrong magnetic order, or give one to a crystal that really has none."], "structure": {"cell": {"a": 5.308, "b": 5.841, "c": 5.927, "alpha": 72.05, "beta": 89.86, "gamma": 61.77}, "sites": [["Li", "2i", 0.4618, 0.0856, 0.2576], ["Mn", "1a", 0, 0, 0], ["Mn", "2i", 0.2291, 0.532, 0.6534], ["F", "2i", 0.2208, 0.2309, 0.9532], ["F", "2i", 0.2242, 0.257, 0.4661], ["F", "2i", 0.2901, 0.7678, 0.8164], ["F", "2i", 0.3135, 0.7516, 0.3236]], "relaxed_in": "r²SCAN+U (U = 1.7 eV on Mn)", "before_relaxation": {"source": "a calculated one from the Materials Project", "space_group": "P-1", "cell": {"a": 5.383, "b": 5.801, "c": 6.123, "alpha": 71.68, "beta": 89.8, "gamma": 63.23}, "sites": [["Li", "2i", 0.439, 0.0953, 0.2523], ["Mn", "1a", 0, 0, 0], ["Mn", "2i", 0.2301, 0.5375, 0.6456], ["F", "2i", 0.2123, 0.2432, 0.9478], ["F", "2i", 0.2157, 0.2713, 0.4573], ["F", "2i", 0.2848, 0.7772, 0.8122], ["F", "2i", 0.3189, 0.7634, 0.3194]]}}, "values": {"formation_energy_eV_per_atom": -3.002, "energy_above_hull_meV_per_atom": 22, "band_gap_eV": 3.81, "gap_is_direct": false, "least_direct_gap_eV": 4.19, "density_g_per_cm3": 3.62, "volume_Å3_per_atom": 11.67, "magnetic_order": "ferrimagnetic", "kind_of_order_is_decided_in_this_method": true, "net_moment_μB_per_formula_unit": 5.0, "dimensions_of_bonding": 3, "is_polar": false, "nearest_neighbours_Å": {"Li–F": 1.87, "Mn–F": 2.04}, "neighbours": {"Li": "6 F (4 at 1.87 to 2.07 and 2 at 2.36 to 2.51 Å) [LiF₆ octahedron, uneven bonds, angles 76 to 108°]", "Mn1 and Mn2": "6 F at 2.04 to 2.22 Å [MnF₆ octahedron, angles 77 to 105°]", "F1": "2 Li at 1.91 and 2.51 Å and 2 Mn at 2.10 and 2.13 Å", "F2": "2 Li at 1.92 and 2.07 Å and 2 Mn at 2.12 and 2.22 Å", "F3": "1 Li at 1.87 Å and 2 Mn at 2.04 and 2.08 Å", "F4": "3 Mn (1 at 2.14, 1 at 2.16 and 1 at 2.17 Å) and 1 Li at 2.36 Å"}, "shortest_distances_of_other_pairs_Å": {"Li–Li": 2.7, "Li–Mn": 3.04, "Mn–Mn": 3.26}, "lowest_mixture_of_other_formulas": [{"formula": "MnF2", "space_group": "P4_2/mnm", "share_of_atoms": 0.692, "formation_energy_eV_per_atom": -2.953, "structure_is_from": "the Materials Project"}, {"formula": "LiF", "space_group": "Fm-3m", "share_of_atoms": 0.308, "formation_energy_eV_per_atom": -3.182, "structure_is_from": "the Materials Project"}], "energy_above_that_mixture_meV_per_atom": 22}, "notes_on_the_results": {"notes": ["DFT reaches this structure both by itself and after a learned potential has taken the relaxation's first steps. No distortion of lower symmetry was looked for, except any that an order of spins or orbitals brings, so the crystal may be unstable against one.", "Through its 6 F, Li shares a face with 1 Mn, edges with 2 Li and 2 Mn, and corners with 6 Mn. Through its 6 F, Mn1 shares edges with 4 Li, and corners with 8 Mn (Mn–F–Mn 123 to 133°). Through its 6 F, Mn2 shares a face with 1 Li, edges with 2 Mn, and corners with 6 Li and 4 Mn (Mn–F–Mn 123 to 133°).", "Learned potentials relaxed some other structures of this formula and put them higher, and DFT didn't calculate them, so one may still be lower. The nearest are in space groups P4_332 and P6_3mc, and are estimated to lie about 30 and 45 meV per atom higher.", "Occupations of the d shells' natural orbitals, out of 1 for each spin, with U = 1.7 eV on Mn: Mn1, majority 1.00 × 3, 0.99 × 2 and minority 0.08, 0.07, 0.03, 0.02 × 2; Mn2, majority 1.00 × 4, 0.99 and minority 0.07 × 2, 0.03, 0.02 × 2.", "The band gap runs from the top of the valence bands at the zone-boundary point k = (0, 0.5, 0) in the minority spin to the bottom of the conduction bands at Γ in the other. The least direct gap within one spin lies at Γ. Here k is in the reciprocal axes of the conventional cell."]}, "run_times": {"relaxation_and_ground_state": ["r²SCAN+U single point, 15 runs (spin-polarised): from 8 s to 30 s (both of those: 26 atoms, 24 k-points, light settings) on 4 vCPUs, summing to 3.1 min.", "r²SCAN+U single point, 8 runs (spin-polarised): from 4 s (26 atoms, 24 k-points, light settings) to 14 s (13 atoms, 280 k-points) on 16 vCPUs, summing to 54 s.", "r²SCAN+U single point (13 atoms, 280 k-points, spin-polarised): 3 s on one H100 GPU.", "r²SCAN+U relaxation, 2 runs (13 atoms, spin-polarised): 6 s (48 k-points, 5 steps) and 9 s (64 k-points, 6 steps) on 16 vCPUs (AMD EPYC).", "r²SCAN+U single point with band energies, 2 runs (13 atoms, 280 k-points, spin-polarised): 14 s (bands at 44 k-points) and 15 s (bands at 203 k-points) on 16 vCPUs (AMD EPYC).", "Together these used 39 vCPU-minutes and 3 s of an H100."]}}